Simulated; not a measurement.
{"step": "Ni(acac)* + H* → Ni* + Hacac*", "abbreviations": {"Hacac": "acetylacetone (enol), C5H8O2", "acac": "acetylacetonate, C5H7O2"}, "face": "NiSi₂(111)", "about": "Part of a network of reactions for the thermal atomic layer deposition of NiSi2 on itself. The slab was cut from the crystal at rev-vdW-DF2's lattice (a = 5.437 Å), and is 10.9 Å thick, with its lowest 50% of atoms held and Si outermost. In rev-vdW-DF2 it had the lowest surface energy of 18 endings of 9 low-index faces that aren't polar, each in its smallest cell, at chemical potentials midway between those of the film's equilibria with its two neighbouring solids. In rev-vdW-DF2's tests of this slab with Cl, CO and an adatom, a finer k-mesh than the energies' moved an energy of adsorption by up to 0.02 eV (2.5%), a wider cell (where the site was the same) by 0.009 eV (1.1%), and more held layers by 0.01 eV (1.2%), where the percentages are of those energies' mean size.", "method": "Plane-wave PAW DFT in our DFT code. rev-vdW-DF2 made the structures and vibrations, from starts that learned potentials proposed, and r²SCAN+rVV10, optB88-vdW and RPBE are single points on those structures. optB88-vdW is close kin to rev-vdW-DF2, so their agreement shows little, and RPBE has no dispersion, so it binds large fragments too weakly. A star marks what is adsorbed. Each fragment is alone in its cell on a clean face, where a film that grows is crowded and rough. Energies are electronic, with no zero-point energy unless they say so. The slab is Ni36Si72, with its lowest 54 atoms held, in a cell of 1.15 nm² by 30 Å, with a dipole correction. Its k-mesh is 2×2 shifted for structures and 3×3 shifted for energies, which are extrapolated from a Gaussian smearing of 0.2 eV. Each energy had a search for lower electronic states. rev-vdW-DF2's also tested for a magnet, and the other methods have spin only where it found one. Wavenumbers are with the slab held still, so by the reduced mass the stretch of a bond to one of its atoms is too low, by up to about half where that atom is much the lighter. Reactants and products are each at their lowest found, and apart, from runs that aren't among those timed here. Atoms count as bonded within 1.22 times the sum of their covalent radii plus 0.1 Å, and hollows of different stacking aren't told apart.", "search": "The learned potential PET-MAD began 32 scans, and refined the lowest, which it also tried at 24 other places. Another learned potential climbed from 32 copies of the lowest tops. A second search began from a low pose of Ni(acac)* that DFT had relaxed. DFT tried 1 of the lowest paths, and a lower one may exist. Moves between sites and conformers are taken to be faster than the step. One calculator jumped between all these structures, which is the likely cause of any warning on its trajectory's energy.", "known_errors": ["Against 15 barriers of small molecules on Ru, Rh, Ir and NiAl, derived from measurements (three are those of functionals that match molecular beams, one of them RPBE), the mean absolute error was 0.41 eV (46% of the mean size) in rev-vdW-DF2, 0.50 (55%) in r²SCAN+rVV10, 0.35 (39%) in optB88-vdW and 0.16 (18%) in RPBE. On average rev-vdW-DF2 put the 7 from the gas 0.56 eV (77%) too low, the 5 splittings on the surface 0.29 eV (31%) too low and the 3 recombinations 0.28 eV (22%) too high. In rev-vdW-DF2, 29 differences between them of over 0.2 eV (0.87 on average) were 58% off, and 86% had the right sign. So rev-vdW-DF2 missed our pass mark (0.2 eV and 25%, with differences under 50% off and 85% right in sign). RPBE met it. Trends between faces are barely tested. No measured case had a halogen, a precursor or a large ligand, or was on Mo or a silicide.", "In all 26 whole reactions that were checked against tabulated enthalpies (of metal halides, carbonyls and RuO₄), all four methods put the way from the gaseous precursor to the film too far uphill, by a mean 1.6 to 1.9 eV a molecule (47% to 57% of the mean size). Their spread doesn't show this error, and how it's shared among the steps is unknown.", "A random 162 steps were searched again on PET-MAD alone, about three times as hard and from another seed. In rev-vdW-DF2 its top was over 0.1 eV lower (about 14% of a typical barrier) in 24, and that much higher in 11. Only 10 of the lower ones were converged saddles that lead to the products, and those were at most 0.5 eV lower.", "As a test of the program alone, VASP made r²SCAN+rVV10 single points on the same structures for 1099 steps of smaller fragments without spin. Its barriers differed from our DFT code's by a mean 0.004 eV (0.6% of their mean size), and by at most 0.03."], "outcome": "On the lowest proposed path DFT couldn't converge this step's saddle, so the barrier is only an estimate, which may be too high or too low. The top is no stationary point: DFT relaxed it with its reacting coordinates held where PET-MAD's path was highest, and with springs on any other bond within the adsorbate that was about to part. Its distances from the slab were held too, as a first relaxation slid away from that point or was otherwise unsound. ", "reaction_energy_eV": {"rev-vdW-DF2": 0.39, "r²SCAN+rVV10": 0.45, "optB88-vdW": 0.45, "RPBE": 0.39, "range": "0.06 eV, 14% of their mean size (0.06 eV without RPBE)", "signs": "agree"}, "in_rev-vdW-DF2": {"apart": {"Ni(acac)*": "Ni to 3 Ni and 4 Si; C to 1 Si; O to 1 Si (×2)", "H*": "H to 1 Si", "Ni*": "Ni to 3 Ni and 4 Si", "Hacac*": "O to 1 Si; C to 1 Si"}, "at_the_top": {"bonds_to_the_slab_Å": {"Ni1–Si(s)": [2.15, 2.26, 2.27, 2.32], "Ni1–Ni(s)": [2.52, 2.54, 2.54], "O7–Si(s)": [1.72], "H16–Si(s)": [1.76]}, "own_bonds_Å": {"C2–C6": 1.49, "C6–O7": 1.32, "C6–C8": 1.38, "C8–C10": 1.42, "C10–C11": 1.5, "C10–O15": 1.28, "O15–H16": 1.25}, "bader_charge_e": -0.97, "bader_charges_e": {"Ni1": -0.37, "C2": 0.01, "C6": 0.65, "O7": -1.35, "C8": -0.03, "C10": 0.79, "C11": 0.01, "O15": -1.08}, "work_function_eV": {"clean": 4.74, "with_it": 3.76}, "d_band_centre_of_the_bonded_atoms_when_clean_eV": -2.67, "largest_move_of_a_slab_atom_Å": 0.31, "wavenumbers_cm-1": "1124i 2 47 55 67 84 128 131 156 182 207 219 230 240 271 362 475 486 516 607 630 741 795 914 940 985 1000 1004 1012 1036 1185 1247 1337 1342 1361 1408 1413 1424 1430 1526 1545 2917 2943 2978 3006 3046 3050 3109", "structure_Å": "Ni1 0.00 0.00 0.50; C2 0.44 -4.33 3.05; H3 1.39 -3.80 2.86; H4 0.38 -5.13 2.29; H5 0.47 -4.79 4.04; C6 -0.72 -3.41 2.89; O7 -0.71 -2.57 1.88; C8 -1.75 -3.37 3.81; H9 -1.66 -4.05 4.66; C10 -2.85 -2.48 3.83; C11 -3.74 -2.47 5.04; H12 -4.72 -2.90 4.76; H13 -3.33 -3.04 5.88; H14 -3.93 -1.43 5.36; O15 -3.18 -1.65 2.92; H16 -3.33 -2.02 1.73; Si(s) 0.01 -0.01 -1.65; Ni(s) 1.90 -1.18 -0.66; Ni(s) 0.01 2.21 -0.75; Ni(s) -1.89 -1.11 -0.79; Si(s) -0.13 -2.31 0.28; Si(s) -1.95 1.09 0.08; Si(s) 1.94 1.09 0.09; Si(s) -3.82 -2.25 0.06"}}, "run_times": ["a search for a fragment's poses with the learned potential PET-MAD (123 atoms): 1,473 s on 16 vCPUs (Intel Xeon).", "a search for a step's saddles with the learned potential PET-MAD, 2 runs (124 atoms): 3,311 to 3,874 s each on 16 vCPUs (AMD EPYC, Intel Xeon).", "rev-vdW-DF2 search for a saddle and its ends in our DFT code, with the learned potential PET-MAD choosing the steps, 2 runs (124 atoms): 2,636 to 3,068 s each on 16 vCPUs (AMD EPYC, Intel Xeon).", "rev-vdW-DF2 relaxation of a slab in our DFT code (108 atoms): 33 s on 16 vCPUs (AMD EPYC).", "rev-vdW-DF2 single point on a slab in our DFT code, with a search for lower electronic states, 3 runs (108 to 124 atoms): 26 to 2,475 s each on 16 vCPUs (AMD EPYC, Intel Xeon).", "r²SCAN+rVV10 single point on a slab in our DFT code, with a search for lower electronic states, 2 runs (108 to 124 atoms): 154 to 803 s each on 16 vCPUs (AMD EPYC, Intel Xeon).", "optB88-vdW single point on a slab in our DFT code, with a search for lower electronic states, 2 runs (108 to 124 atoms): 47 to 96 s each on 16 vCPUs (AMD EPYC).", "RPBE single point on a slab in our DFT code, with a search for lower electronic states, 2 runs (108 to 124 atoms): 34 to 213 s each on 16 vCPUs (AMD EPYC, Intel Xeon).", "searches for saddles and their ends with a learned potential, and not DFT (124 atoms): 28 s on one shared H100.", "rev-vdW-DF2 relaxation of a held top in our DFT code, with the learned potential PET-MAD choosing the steps (124 atoms): 96 s on 16 vCPUs (AMD EPYC).", "rev-vdW-DF2 force constants of an adsorbate by finite differences in our DFT code, 3 runs (124 atoms): 734 to 1,740 s each on 16 vCPUs (AMD EPYC, Intel Xeon)."]}